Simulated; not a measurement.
{"formula": "NbNi6Ge", "space_group": "P-6m2", "property": "Bader charges", "method": {"name": "r²SCAN, with Bader's analysis of the density", "program": "our DFT code", "known_error": "In our tests on over 100 crystals, our DFT code's and VASP's mean charges of an element differed by 0.01 e in the median, and by about 0.3 e at most, in perchlorates, where our DFT code's match a calculation with all the electrons."}, "notes": ["A Bader charge is not an oxidation state: in a salt it's usually smaller, and in an alloy it also counts how the atoms share the space.", "Our own script averages the atoms' charges, and gives any maximum of the density on a bond between two like atoms of a non-metal or metalloid to those atoms.", "Electrons between the atoms, as in an electride, count as an atom's unless the density has a maximum there."], "structure": {"cell": {"a": 5.069, "c": 4.15}, "sites": [["Nb", "1a", 0, 0, 0], ["Ni", "3j", 0.5011, 0.4989, 0], ["Ni", "3k", 0.828, 0.172, 0.5], ["Ge", "1d", "1/3", "2/3", 0.5]], "relaxed_in": "r²SCAN", "starting_structure": "a calculated one from the Alexandria database"}, "values": {"mean_charges_e": {"Nb": 1.23, "Ni": -0.24, "Ge": 0.21}, "mean_basin_volumes_Å3": {"Nb": 12.2, "Ni": 11.2, "Ge": 12.9}}, "ground_state": {"method": "r²SCAN", "program": "our DFT code", "energy_above_hull_meV_per_atom": 88, "magnetic_order": "none"}, "run_times": {"this_property": ["Our DFT code, r²SCAN single point with Bader charges (8 atoms, 1,200 k-points): 55 s on 4 vCPUs (Intel Xeon)."]}}